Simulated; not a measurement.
{"material": "amorphous Mg₀.₇Y₀.₃O₁.₁₅ on Si", "family": "amorphous insulators on silicon, germanium and other cubic channels", "design": {"channel": "Si", "host": "Mg", "guest": "Y", "share": 0.3, "nitrogen": 0}, "what": "one periodic stack of amorphous Mg₀.₇Y₀.₃O₁.₁₅ and Si(001), with two interfaces", "formula": "Mg42Y18O85Si88", "method": "A stack is periodic, with two abrupt interfaces on Si(001), and has no native oxide, interlayer, hydrogen or fixed charge. The insulator has just enough extra anions to take the electrons of the faces' cut bonds. The insulator was melted and quenched between the faces by the learned potential PET-MAD, with every mass set to 25 u, under restraints that keep the channel whole, its back bonds free of anions, the anions apart and the film unpolarised. Then r²SCAN relaxed it for up to about eight steps at one k-point, with the channel's inner planes held, and lined up the two sides by the potentials at their atoms. The insulator's edges are medians over 6 cells of the glass alone, which PET-MAD quenched and r²SCAN relaxed. They are from PBE0 with 1/ε∞ of exact exchange, in one snapshot of PET-MAD's zero-point and 300 K vibrations. The channel's edges are HSE06's at r²SCAN's lattice, with the valence edge raised as spin–orbit coupling raises r²SCAN's. The code is our DFT code, but for the channel's lattice and spin–orbit shift and the glass's ε∞, which are VASP's.", "check_against_measurements": {"summary": "This method failed its check, against internal photoemission from one group on 12 channels and photoemission from seven groups on silicon. Between channels, a change in the insulator's conduction edge over the channel's valence edge was 0.68 eV off (root mean square), where 0.5 was allowed and predicting no change gives 0.70. A change of insulator was 0.69 eV off for electrons, against 0.64, and 0.87 for holes, against 0.92. Without silica, both were about twice as far off as predicting no change. Against internal photoemission, the conduction edges of insulators other than silica lay 0.5 eV too low on silicon, on average, and 0.5 eV too high on germanium. Barriers for holes were 0.7 eV too high on average, and Al₂O₃'s and HfO₂'s on silicon 0.9 to 2.3 eV too high. Nine of the alloy channels weren't compared, SiGe among them. The channel's gap, which the barrier for electrons subtracts, is unchecked, as are the density, the permittivity and the bonds.", "properties": {}}, "caveats": ["The potential feels no long-range field, and it sets where the ions near the interface end up, and so the interface's dipole. Melting eight pairs again in r²SCAN moved their mean barriers by up to 0.7 eV, and the standard errors leave that out.", "A stack has a gap if r²SCAN gives it over 0.3 eV at its one k-point. The others are averaged in, and the mean is unsound if they are the majority.", "By our own rule, a cell is partly crystallised if its cations' strongest Bragg peak is over half a perfect crystal's. Glassy ones have 0.15 to 0.4 of it, and some lie between.", "The hybrid's gaps of these glasses can miss those of real films by about 2 eV either way. Silica's is 9.9 eV against a measured 8.9 (Afanas'ev and Stesmans, 2000)."], "against_photoemission": "This very pair wasn't compared. In the check's MgO on Si, the insulator's conduction edge over the channel's valence edge is 0.80 eV below one group's measured value, and the barrier for holes is 0.31 eV above what follows from that group's gap of the insulator. This design may miss by another amount.", "this_stack": {"electron_barrier_ev": 1.782, "hole_barrier_ev": 2.774, "r2scan_gap_at_one_k_point_ev": 1.252}, "mean_of_all_stacks": {"electron_barrier_ev": 1.595, "hole_barrier_ev": 2.962, "percent_with_a_gap": 100.0}, "partly_crystallised": false, "strongest_bragg_peak_of_the_cations": 0.25, "mean_atom_of_the_channel_faces": {"bonds_to_insulator_anions": 2.0, "bonds_to_insulator_cations": 0.188, "bonds_along_the_face": 0.0, "share_with_under_four_bonds": 0.0}, "largest_force_left_ev_angstrom": 0.114, "quench_ps": 13.8, "structure_from_learned_potential": {"lattice_angstrom": [[10.88, 0.0, 0.0], [0.0, 10.88, 0.0], [0.0, 0.0, 31.522]], "sites_fractional": [["Si", 0.9699, 0.9942, 0.4352], ["Si", 0.2779, 0.2645, 0.4375], ["Si", 0.9806, 0.4676, 0.4304], ["Si", 0.2617, 0.7583, 0.4308], ["Si", 0.4757, 0.9751, 0.4321], ["Si", 0.7581, 0.2557, 0.4257], ["Si", 0.4682, 0.4898, 0.4311], ["Si", 0.7723, 0.7678, 0.437], ["Si", 0.1281, 0.3622, 0.3908], ["Si", 0.3741, 0.1231, 0.3905], ["Si", 0.1167, 0.8787, 0.3932], ["Si", 0.3658, 0.6225, 0.3855], ["Si", 0.6165, 0.3796, 0.3898], ["Si", 0.8685, 0.117, 0.3847], ["Si", 0.6266, 0.8695, 0.3919], ["Si", 0.8772, 0.6252, 0.3919], ["Si", 0.0005, 0.2453, 0.3452], ["Si", 0.2453, 0.9995, 0.3473], ["Si", 0.0005, 0.7501, 0.3472], ["Si", 0.2428, 0.4936, 0.3449], ["Si", 0.4986, 0.2485, 0.3461], ["Si", 0.7424, 0.993, 0.3445], ["Si", 0.5004, 0.7482, 0.346], ["Si", 0.7486, 0.5025, 0.3469], ["Si", 0.125, 0.125, 0.302], ["Si", 0.375, 0.375, 0.302], ["Si", 0.125, 0.625, 0.302], ["Si", 0.375, 0.875, 0.302], ["Si", 0.625, 0.125, 0.302], ["Si", 0.875, 0.375, 0.302], ["Si", 0.625, 0.625, 0.302], ["Si", 0.875, 0.875, 0.302], ["Si", 0.0, 0.0, 0.2589], ["Si", 0.25, 0.25, 0.2589], ["Si", 0.0, 0.5, 0.2589], ["Si", 0.25, 0.75, 0.2589], ["Si", 0.5, 0.0, 0.2589], ["Si", 0.75, 0.25, 0.2589], ["Si", 0.5, 0.5, 0.2589], ["Si", 0.75, 0.75, 0.2589], ["Si", 0.125, 0.375, 0.2157], ["Si", 0.375, 0.125, 0.2157], ["Si", 0.125, 0.875, 0.2157], ["Si", 0.375, 0.625, 0.2157], ["Si", 0.625, 0.375, 0.2157], ["Si", 0.875, 0.125, 0.2157], ["Si", 0.625, 0.875, 0.2157], ["Si", 0.875, 0.625, 0.2157], ["Si", 0.0, 0.25, 0.1726], ["Si", 0.25, 0.0, 0.1726], ["Si", 0.0, 0.75, 0.1726], ["Si", 0.25, 0.5, 0.1726], ["Si", 0.5, 0.25, 0.1726], ["Si", 0.75, 0.0, 0.1726], ["Si", 0.5, 0.75, 0.1726], ["Si", 0.75, 0.5, 0.1726], ["Si", 0.125, 0.125, 0.1294], ["Si", 0.375, 0.375, 0.1294], ["Si", 0.125, 0.625, 0.1294], ["Si", 0.375, 0.875, 0.1294], ["Si", 0.625, 0.125, 0.1294], ["Si", 0.875, 0.375, 0.1294], ["Si", 0.625, 0.625, 0.1294], ["Si", 0.875, 0.875, 0.1294], ["Si", 0.9993, 0.0053, 0.0859], ["Si", 0.2465, 0.2552, 0.0867], ["Si", 0.0005, 0.5007, 0.0844], ["Si", 0.2501, 0.7518, 0.0852], ["Si", 0.501, 0.0011, 0.0847], ["Si", 0.7523, 0.2508, 0.084], ["Si", 0.5002, 0.5001, 0.0871], ["Si", 0.7469, 0.7557, 0.0871], ["Si", 0.1363, 0.3859, 0.04], ["Si", 0.3686, 0.1283, 0.0445], ["Si", 0.1248, 0.8812, 0.0429], ["Si", 0.384, 0.6306, 0.0437], ["Si", 0.62, 0.3754, 0.0422], ["Si", 0.8912, 0.1392, 0.0393], ["Si", 0.6378, 0.8867, 0.0407], ["Si", 0.8689, 0.6303, 0.0445], ["Si", 0.04, 0.2494, 0.9925], ["Si", 0.2291, 0.026, 0.9999], ["Si", 0.9803, 0.7711, 0.0033], ["Si", 0.2868, 0.4924, 0.9974], ["Si", 0.4718, 0.2645, 0.0002], ["Si", 0.7883, 0.9956, 0.9968], ["Si", 0.5259, 0.7406, 0.0018], ["Si", 0.726, 0.5246, 0.0015], ["O", 0.1081, 0.5977, 0.8795], ["O", 0.1676, 0.6242, 0.6766], ["Y", 0.3926, 0.3384, 0.6772], ["O", 0.9254, 0.9365, 0.7131], ["O", 0.7295, 0.7195, 0.4834], ["O", 0.5002, 0.0173, 0.4812], ["Mg", 0.3677, 0.9708, 0.6758], ["Mg", 0.5724, 0.5751, 0.6147], ["Mg", 0.7996, 0.8488, 0.6697], ["O", 0.4719, 0.7969, 0.958], ["O", 0.343, 0.8037, 0.7111], ["O", 0.4191, 0.5372, 0.6487], ["O", 0.8727, 0.8817, 0.4533], ["Mg", 0.821, 0.3708, 0.732], ["Y", 0.9605, 0.5279, 0.9239], ["O", 0.7938, 0.4524, 0.963], ["Y", 0.1068, 0.0743, 0.5383], ["Mg", 0.504, 0.8368, 0.7391], ["O", 0.7479, 0.0693, 0.9549], ["Mg", 0.2912, 0.9921, 0.8095], ["O", 0.5867, 0.9101, 0.8921], ["O", 0.4118, 0.842, 0.7978], ["Mg", 0.4472, 0.9666, 0.9269], ["O", 0.1281, 0.1277, 0.9806], ["O", 0.143, 0.9225, 0.7883], ["Mg", 0.3803, 0.1152, 0.5218], ["O", 0.8227, 0.6654, 0.9016], ["O", 0.5228, 0.0097, 0.7148], ["Y", 0.0921, 0.4544, 0.705], ["O", 0.2469, 0.5079, 0.543], ["Y", 0.2134, 0.5506, 0.613], ["O", 0.6123, 0.0598, 0.8014], ["O", 0.8479, 0.9107, 0.8759], ["Y", 0.9959, 0.9813, 0.8363], ["Y", 0.2237, 0.7207, 0.9123], ["O", 0.8673, 0.6056, 0.8109], ["Mg", 0.1939, 0.0292, 0.9054], ["O", 0.5482, 0.5114, 0.5575], ["Mg", 0.7244, 0.2024, 0.8146], ["O", 0.3506, 0.0151, 0.8699], ["Y", 0.6506, 0.3362, 0.5778], ["O", 0.5101, 0.6188, 0.7437], ["Mg", 0.8674, 0.5548, 0.5645], ["O", 0.8699, 0.3594, 0.4366], ["Mg", 0.0078, 0.7846, 0.5846], ["O", 0.7197, 0.9507, 0.5462], ["Mg", 0.8641, 0.5871, 0.6498], ["O", 0.8728, 0.8444, 0.7923], ["O", 0.4279, 0.4695, 0.8162], ["Y", 0.9131, 0.1141, 0.6812], ["Mg", 0.8533, 0.8426, 0.5181], ["O", 0.4443, 0.7606, 0.5524], ["O", 0.1674, 0.3479, 0.8192], ["O", 0.5033, 0.5631, 0.4739], ["O", 0.0087, 0.0781, 0.4753], ["O", 0.0156, 0.1249, 0.6212], ["Mg", 0.407, 0.5859, 0.5295], ["O", 0.1092, 0.6774, 0.7656], ["Y", 0.0574, 0.5352, 0.8133], ["Mg", 0.4688, 0.658, 0.8156], ["Mg", 0.6348, 0.6506, 0.6987], ["O", 0.0325, 0.7063, 0.9599], ["Mg", 0.1248, 0.7907, 0.6569], ["O", 0.278, 0.305, 0.8973], ["O", 0.3396, 0.1578, 0.7932], ["O", 0.6935, 0.8047, 0.7279], ["Mg", 0.8086, 0.7547, 0.8433], ["O", 0.3734, 0.3795, 0.445], ["Y", 0.6857, 0.2892, 0.9328], ["Mg", 0.8054, 0.6819, 0.7594], ["Mg", 0.1958, 0.1284, 0.6318], ["O", 0.6397, 0.6743, 0.8381], ["Mg", 0.0166, 0.8371, 0.7553], ["Mg", 0.4901, 0.1371, 0.7588], ["Mg", 0.2279, 0.3289, 0.5378], ["O", 0.7803, 0.4482, 0.5251], ["O", 0.2766, 0.4437, 0.7275], ["O", 0.0578, 0.2803, 0.5449], ["Mg", 0.5096, 0.9542, 0.8387], ["O", 0.2776, 0.1825, 0.5743], ["O", 0.2075, 0.9466, 0.6434], ["Mg", 0.4399, 0.1479, 0.6058], ["Y", 0.3963, 0.4551, 0.8864], ["Mg", 0.8428, 0.0462, 0.5861], ["Mg", 0.6547, 0.5629, 0.5063], ["Mg", 0.3627, 0.8413, 0.5051], ["Mg", 0.1102, 0.6122, 0.5129], ["O", 0.0157, 0.3213, 0.9482], ["Mg", 0.2723, 0.2056, 0.8475], ["O", 0.2374, 0.7121, 0.4797], ["O", 0.9307, 0.3243, 0.6799], ["O", 0.9816, 0.3976, 0.7631], ["O", 0.3428, 0.1528, 0.6646], ["O", 0.6458, 0.7293, 0.6408], ["Mg", 0.626, 0.1189, 0.675], ["O", 0.3733, 0.8624, 0.4421], ["Y", 0.985, 0.3234, 0.6114], ["O", 0.4521, 0.966, 0.6162], ["O", 0.7609, 0.0146, 0.6433], ["O", 0.1759, 0.3626, 0.6443], ["O", 0.2581, 0.2154, 0.4862], ["Y", 0.7579, 0.9858, 0.7578], ["O", 0.9995, 0.5236, 0.6068], ["O", 0.7949, 0.5628, 0.7102], ["Mg", 0.6445, 0.0876, 0.5131], ["O", 0.258, 0.5542, 0.9522], ["O", 0.0991, 0.8792, 0.8944], ["Y", 0.8965, 0.3003, 0.5065], ["O", 0.5211, 0.1976, 0.9578], ["O", 0.8838, 0.8781, 0.981], ["O", 0.7525, 0.1641, 0.7198], ["O", 0.1783, 0.7416, 0.5949], ["Y", 0.5899, 0.8581, 0.5893], ["O", 0.4802, 0.3063, 0.7387], ["O", 0.4024, 0.6646, 0.8801], ["O", 0.5314, 0.1795, 0.5498], ["O", 0.7466, 0.4995, 0.6123], ["Mg", 0.3441, 0.6161, 0.7021], ["O", 0.8892, 0.1258, 0.8005], ["Y", 0.7484, 0.4824, 0.8453], ["Mg", 0.3182, 0.349, 0.7789], ["O", 0.7318, 0.1982, 0.4727], ["O", 0.5989, 0.4535, 0.8994], ["Mg", 0.2971, 0.8784, 0.5914], ["O", 0.5611, 0.2564, 0.6373], ["O", 0.9353, 0.7599, 0.6423], ["O", 0.7173, 0.1988, 0.8761], ["O", 0.9372, 0.4062, 0.8667], ["O", 0.818, 0.2219, 0.568], ["Y", 0.5967, 0.7016, 0.9062], ["Mg", 0.5467, 0.4466, 0.7678], ["Mg", 0.9373, 0.8194, 0.9183], ["O", 0.1036, 0.1359, 0.864], ["O", 0.3844, 0.381, 0.9863], ["O", 0.6276, 0.6331, 0.9825], ["O", 0.9681, 0.9421, 0.5568], ["Mg", 0.0954, 0.3064, 0.8894], ["O", 0.7063, 0.3737, 0.7892], ["O", 0.9506, 0.6914, 0.5361], ["Mg", 0.0093, 0.2652, 0.8045], ["Mg", 0.2528, 0.7881, 0.7649], ["Mg", 0.7266, 0.0247, 0.8951], ["O", 0.2749, 0.9653, 0.5345], ["O", 0.0264, 0.484, 0.4787], ["O", 0.2871, 0.9724, 0.9562]]}, "structure_after_r2scan": {"lattice_angstrom": [[10.88, 0.0, 0.0], [0.0, 10.88, 0.0], [0.0, 0.0, 31.522]], "sites_fractional": [["Si", 0.966, 0.9964, 0.4369], ["Si", 0.2769, 0.2622, 0.4356], ["Si", 0.9788, 0.4631, 0.4296], ["Si", 0.2561, 0.7592, 0.4285], ["Si", 0.4714, 0.9707, 0.4312], ["Si", 0.754, 0.2543, 0.4247], ["Si", 0.4671, 0.4877, 0.4304], ["Si", 0.7734, 0.7653, 0.4361], ["Si", 0.1267, 0.3605, 0.3898], ["Si", 0.3736, 0.1208, 0.3895], ["Si", 0.1131, 0.8827, 0.393], ["Si", 0.3646, 0.6222, 0.3853], ["Si", 0.6148, 0.3797, 0.3891], ["Si", 0.8669, 0.1163, 0.3848], ["Si", 0.6254, 0.8674, 0.3921], ["Si", 0.8779, 0.6237, 0.3915], ["Si", 0.9989, 0.244, 0.3448], ["Si", 0.2444, 0.9988, 0.3465], ["Si", 0.9998, 0.7505, 0.3468], ["Si", 0.2426, 0.4924, 0.3445], ["Si", 0.498, 0.2476, 0.3455], ["Si", 0.7417, 0.9914, 0.3444], ["Si", 0.4995, 0.7473, 0.3457], ["Si", 0.7485, 0.5015, 0.3465], ["Si", 0.125, 0.125, 0.302], ["Si", 0.375, 0.375, 0.302], ["Si", 0.125, 0.625, 0.302], ["Si", 0.375, 0.875, 0.302], ["Si", 0.625, 0.125, 0.302], ["Si", 0.875, 0.375, 0.302], ["Si", 0.625, 0.625, 0.302], ["Si", 0.875, 0.875, 0.302], ["Si", 0.0, 0.0, 0.2589], ["Si", 0.25, 0.25, 0.2589], ["Si", 0.0, 0.5, 0.2589], ["Si", 0.25, 0.75, 0.2589], ["Si", 0.5, 0.0, 0.2589], ["Si", 0.75, 0.25, 0.2589], ["Si", 0.5, 0.5, 0.2589], ["Si", 0.75, 0.75, 0.2589], ["Si", 0.125, 0.375, 0.2157], ["Si", 0.375, 0.125, 0.2157], ["Si", 0.125, 0.875, 0.2157], ["Si", 0.375, 0.625, 0.2157], ["Si", 0.625, 0.375, 0.2157], ["Si", 0.875, 0.125, 0.2157], ["Si", 0.625, 0.875, 0.2157], ["Si", 0.875, 0.625, 0.2157], ["Si", 0.0, 0.25, 0.1726], ["Si", 0.25, 0.0, 0.1726], ["Si", 0.0, 0.75, 0.1726], ["Si", 0.25, 0.5, 0.1726], ["Si", 0.5, 0.25, 0.1726], ["Si", 0.75, 0.0, 0.1726], ["Si", 0.5, 0.75, 0.1726], ["Si", 0.75, 0.5, 0.1726], ["Si", 0.125, 0.125, 0.1294], ["Si", 0.375, 0.375, 0.1294], ["Si", 0.125, 0.625, 0.1294], ["Si", 0.375, 0.875, 0.1294], ["Si", 0.625, 0.125, 0.1294], ["Si", 0.875, 0.375, 0.1294], ["Si", 0.625, 0.625, 0.1294], ["Si", 0.875, 0.875, 0.1294], ["Si", 0.0013, 0.0028, 0.0862], ["Si", 0.2492, 0.2522, 0.0868], ["Si", 0.0012, 0.4994, 0.0852], ["Si", 0.2511, 0.7507, 0.0854], ["Si", 0.5019, 0.0008, 0.0842], ["Si", 0.7522, 0.2498, 0.0844], ["Si", 0.4998, 0.5001, 0.087], ["Si", 0.7468, 0.7549, 0.087], ["Si", 0.1326, 0.3792, 0.0413], ["Si", 0.3752, 0.1319, 0.043], ["Si", 0.1284, 0.8801, 0.0427], ["Si", 0.3794, 0.6261, 0.043], ["Si", 0.623, 0.3774, 0.0428], ["Si", 0.8879, 0.133, 0.0403], ["Si", 0.6335, 0.8815, 0.0395], ["Si", 0.8727, 0.6306, 0.0454], ["Si", 0.0369, 0.2385, 0.995], ["Si", 0.2356, 0.025, 0.0003], ["Si", 0.9822, 0.7705, 0.0034], ["Si", 0.2754, 0.4875, 0.9981], ["Si", 0.4759, 0.2757, 0.9988], ["Si", 0.7868, 0.9894, 0.9975], ["Si", 0.5245, 0.7298, 0.0008], ["Si", 0.7343, 0.5229, 0.0023], ["O", 0.1123, 0.5978, 0.8765], ["O", 0.1912, 0.6071, 0.6741], ["Y", 0.4181, 0.3296, 0.6776], ["O", 0.9358, 0.9192, 0.7125], ["O", 0.7342, 0.7098, 0.482], ["O", 0.4962, 0.0151, 0.4796], ["Mg", 0.3754, 0.9628, 0.6754], ["Mg", 0.6078, 0.5502, 0.6164], ["Mg", 0.8066, 0.8301, 0.6688], ["O", 0.4673, 0.7743, 0.9556], ["O", 0.3582, 0.7904, 0.71], ["O", 0.4898, 0.5295, 0.6631], ["O", 0.8714, 0.8796, 0.4532], ["Mg", 0.8337, 0.3531, 0.7301], ["Y", 0.9793, 0.5229, 0.9248], ["O", 0.805, 0.4541, 0.9638], ["Y", 0.1006, 0.0693, 0.5459], ["Mg", 0.5162, 0.8255, 0.7392], ["O", 0.7468, 0.0635, 0.9554], ["Mg", 0.3016, 0.9771, 0.8121], ["O", 0.599, 0.8908, 0.893], ["O", 0.4225, 0.8295, 0.7974], ["Mg", 0.4526, 0.9386, 0.9259], ["O", 0.1305, 0.123, 0.9819], ["O", 0.1535, 0.9105, 0.788], ["Mg", 0.3764, 0.1081, 0.5208], ["O", 0.836, 0.6533, 0.9002], ["O", 0.5353, 0.9987, 0.7146], ["Y", 0.111, 0.4372, 0.704], ["O", 0.2523, 0.501, 0.5408], ["Y", 0.2008, 0.5356, 0.6095], ["O", 0.6257, 0.0433, 0.8017], ["O", 0.8575, 0.9028, 0.8755], ["Y", 0.004, 0.9711, 0.8354], ["Y", 0.2336, 0.7082, 0.9108], ["O", 0.8784, 0.5946, 0.8088], ["Mg", 0.2079, 0.0146, 0.904], ["O", 0.5615, 0.5067, 0.5589], ["Mg", 0.7366, 0.1875, 0.8158], ["O", 0.3627, 0.9821, 0.8714], ["Y", 0.6531, 0.3171, 0.5729], ["O", 0.5227, 0.6075, 0.7501], ["Mg", 0.8769, 0.5372, 0.5615], ["O", 0.8682, 0.3555, 0.4355], ["Mg", 0.0109, 0.7734, 0.5857], ["O", 0.7144, 0.9344, 0.5443], ["Mg", 0.8656, 0.5762, 0.6495], ["O", 0.8806, 0.8342, 0.7919], ["O", 0.445, 0.444, 0.8169], ["Y", 0.9327, 0.0914, 0.6787], ["Mg", 0.8549, 0.8296, 0.518], ["O", 0.4394, 0.7508, 0.5497], ["O", 0.1787, 0.3379, 0.8118], ["O", 0.507, 0.5513, 0.4746], ["O", 0.9988, 0.0781, 0.4786], ["O", 0.0299, 0.1224, 0.617], ["Mg", 0.4165, 0.5756, 0.531], ["O", 0.1261, 0.6647, 0.7633], ["Y", 0.0694, 0.5256, 0.8113], ["Mg", 0.4821, 0.6396, 0.8142], ["Mg", 0.6269, 0.6258, 0.6967], ["O", 0.0332, 0.7054, 0.9601], ["Mg", 0.1387, 0.7771, 0.6578], ["O", 0.2757, 0.3003, 0.8954], ["O", 0.3527, 0.1421, 0.795], ["O", 0.699, 0.7888, 0.725], ["Mg", 0.8198, 0.7438, 0.8428], ["O", 0.3702, 0.3787, 0.4429], ["Y", 0.7094, 0.2818, 0.9341], ["Mg", 0.7994, 0.6624, 0.7582], ["Mg", 0.2077, 0.1557, 0.6323], ["O", 0.6512, 0.6618, 0.8374], ["Mg", 0.0252, 0.8198, 0.7557], ["Mg", 0.502, 0.1208, 0.7601], ["Mg", 0.2263, 0.3221, 0.5357], ["O", 0.785, 0.4321, 0.5227], ["O", 0.2962, 0.4305, 0.726], ["O", 0.0563, 0.2792, 0.5458], ["Mg", 0.5236, 0.9334, 0.839], ["O", 0.2841, 0.1806, 0.573], ["O", 0.2116, 0.9415, 0.6453], ["Mg", 0.4488, 0.1334, 0.6049], ["Y", 0.4165, 0.4329, 0.8857], ["Mg", 0.8314, 0.0274, 0.5837], ["Mg", 0.6631, 0.5516, 0.5044], ["Mg", 0.3459, 0.8313, 0.5054], ["Mg", 0.1124, 0.6039, 0.5104], ["O", 0.0059, 0.3048, 0.9499], ["Mg", 0.2662, 0.2086, 0.8437], ["O", 0.2239, 0.7119, 0.4766], ["O", 0.9501, 0.3045, 0.6794], ["O", 0.9906, 0.3902, 0.7607], ["O", 0.3604, 0.1448, 0.6632], ["O", 0.6767, 0.7099, 0.6357], ["Mg", 0.6403, 0.1054, 0.6741], ["O", 0.3686, 0.8593, 0.442], ["Y", 0.9603, 0.3123, 0.61], ["O", 0.4589, 0.9496, 0.6151], ["O", 0.7735, 0.9993, 0.6425], ["O", 0.1978, 0.35, 0.6441], ["O", 0.2578, 0.2123, 0.4842], ["Y", 0.7697, 0.9735, 0.7559], ["O", 0.0059, 0.509, 0.6055], ["O", 0.792, 0.5423, 0.7086], ["Mg", 0.6431, 0.0739, 0.5105], ["O", 0.2227, 0.5438, 0.9544], ["O", 0.1096, 0.8683, 0.8938], ["Y", 0.9028, 0.2815, 0.5035], ["O", 0.5319, 0.2201, 0.9557], ["O", 0.8847, 0.8758, 0.9812], ["O", 0.7714, 0.1486, 0.717], ["O", 0.1827, 0.733, 0.5949], ["Y", 0.589, 0.8347, 0.5867], ["O", 0.4974, 0.2895, 0.7392], ["O", 0.4119, 0.6382, 0.8801], ["O", 0.533, 0.1669, 0.5479], ["O", 0.7711, 0.4621, 0.6109], ["Mg", 0.3604, 0.6014, 0.704], ["O", 0.9014, 0.1164, 0.7998], ["Y", 0.7664, 0.4704, 0.8456], ["Mg", 0.3359, 0.3352, 0.7769], ["O", 0.7276, 0.192, 0.4709], ["O", 0.6196, 0.4489, 0.8989], ["Mg", 0.2967, 0.8745, 0.5926], ["O", 0.5766, 0.2417, 0.6344], ["O", 0.9492, 0.7415, 0.6443], ["O", 0.7299, 0.1883, 0.8769], ["O", 0.954, 0.3929, 0.8667], ["O", 0.8187, 0.2014, 0.5646], ["Y", 0.6098, 0.679, 0.9057], ["Mg", 0.5651, 0.4295, 0.769], ["Mg", 0.9464, 0.8112, 0.9175], ["O", 0.1142, 0.1235, 0.8639], ["O", 0.3824, 0.3875, 0.9841], ["O", 0.6322, 0.6272, 0.9828], ["O", 0.9638, 0.9281, 0.5581], ["Mg", 0.0925, 0.2841, 0.8944], ["O", 0.7229, 0.3578, 0.7899], ["O", 0.9541, 0.68, 0.5363], ["Mg", 0.0148, 0.2601, 0.803], ["Mg", 0.2661, 0.7797, 0.7638], ["Mg", 0.733, 0.0128, 0.8956], ["O", 0.2681, 0.9603, 0.5357], ["O", 0.0281, 0.4754, 0.4776], ["O", 0.2975, 0.9725, 0.957]]}, "definitions": "The barrier for holes is the channel's valence edge less the insulator's, and that for electrons is the insulator's conduction edge less the channel's. By our own rule, the glass's valence edge passes over one filled level for every 20 anions, which in oxides usually puts it 0.2 to 0.7 eV under the highest, and with nitrogen can put it further. Its conduction edge passes over up to as many empty levels that are spread over fewer than ten atoms.", "run_times": ["r²SCAN and HSE06 on the channel's crystal in our DFT code (8 atoms): 26 s on 16 vCPUs (Intel Xeon).", "melt, quench and vibrations of the glass with PET-MAD, 6 runs (116 atoms): 1,567 to 2,259 s each on 4 vCPUs (AMD EPYC).", "r²SCAN relaxation of the glass in our DFT code, 6 runs (116 atoms): 139 to 597 s each on 16 vCPUs (AMD EPYC, Intel Xeon).", "levels of the glass in our DFT code, once with HSE06 and twice with dielectric-dependent PBE0, 6 runs (116 atoms): 293 to 658 s each on 16 vCPUs (AMD EPYC, Intel Xeon).", "melt and quench of the insulator on the channel with PET-MAD, 10 runs (233 atoms): 1,091 to 3,109 s each on 16 vCPUs (AMD EPYC, Intel Xeon).", "r²SCAN relaxation of the stack in our DFT code, 10 runs (233 atoms): 112 to 345 s each on 16 vCPUs (AMD EPYC, Intel Xeon)."]}